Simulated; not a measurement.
{"formula": "Cu2ZrS3", "space_group": "P2_1/m", "property": "refractive index and optical absorption", "method": {"name": "r²SCAN+rVV10 by independent particles, moved to HSE06's gap, without excitons, local fields, phonons or spin–orbit coupling", "program": "dft", "known_error": "In our tests on 54 crystals with direct gaps over 1.2 eV, it missed the refractive index measured below the gap by 3% on average, while Abbe numbers were about a quarter too high, and absorption near the edge was often only half the measured."}, "notes": ["Local fields would lower the index and the absorption most for light polarised perpendicular to its layers. In our tests on four layered semiconductors, that index less the one within the layers was 0.2 to 0.6 too high, so a large birefringence may be half the real one, and a small one many times too small or of the wrong sign.", "The onsets share the error of HSE06's gap. In our tests on nine compounds of Cu with an early transition metal, HSE06 was usually too wide, by 0.3 eV on average, and in two such oxides of Ag it was within 0.25.", "Coordinates of k are in the reciprocal axes of the conventional cell.", "The remaining notes are on the crystal's structure and ground state.", "r²SCAN+rVV10 puts Cu's and Ag's filled d levels too high, so such a compound's gap is typically 0.6 to 1.1 eV too narrow, and can close."], "structure": {"cell": {"a": 6.589, "b": 3.65, "c": 9.641, "beta": 97.35}, "sites": [["Cu", "2e", 0.0805, 0.25, 0.412], ["Cu", "2e", 0.5915, 0.25, 0.0816], ["Zr", "2e", 0.2506, 0.25, 0.7018], ["S", "2e", 0.58, 0.25, 0.8387], ["S", "2e", 0.7304, 0.25, 0.4971], ["S", "2e", 0.9351, 0.25, 0.1793]], "relaxed_in": "r²SCAN+rVV10", "starting_structure": "a calculated one from the Alexandria database"}, "values": {"refractive_index_at_long_wavelengths": 2.9, "electronic_permittivity": 8.44, "refractive_index_at_589_nm": 3.49, "refractive_index_at_589_nm_by_polarisation": {"at 31° from a": 3.06, "along b": 3.68, "at 38° from c": 3.71}, "birefringence_at_long_wavelengths": 0.528, "birefringence_at_589_nm": 0.651, "abbe_number": null, "onset_of_direct_absorption_at_1_per_μm_eV": 1.42, "onset_above_band_gap_eV": 0.07, "onset_of_direct_absorption_at_10_per_μm_eV": 2.16, "direct_absorption_at_589_nm_per_μm": 6.7, "efficiency_of_an_ideal_solar_cell_0.5_μm_thick_by_direct_absorption_percent": 29.5}, "ground_state": {"method": "r²SCAN+rVV10", "program": "dft", "energy_above_hull_meV_per_atom": 85, "magnetic_order": "none"}, "notes_on_the_results": {"notes": ["Every transition is moved up by 0.68 eV, which makes the least direct gap 1.42 eV, as in HSE06. The band gap in HSE06 is 1.35 eV, and without phonons nothing is absorbed between the two.", "The transition across r²SCAN+rVV10's least direct gap, at the zone-boundary point k = (0, 0, 0.5), is weak: its Kane energy 2|p|²/m is 0.27 eV, as a mean over polarisations. The first transition at that point whose mean Kane energy is 1 eV or more lies 0.78 eV higher.", "Some polarisation reaches 1 per μm at 1.42 eV, and at 1.96 eV all of them do, a spread of 0.54 eV. The first polarisation lies along b and the last at 15° from a, 90° apart.", "Up to 8 eV, the mean ε₂, smoothed by 0.1 eV, has peaks of 3.9 at 2.3 eV, 11 at 3.5 eV and 7.6 at 7.5 eV.", "Light of 589 nm lies above the direct gap, so the index there is the real part of a complex one, which we haven't tested and which can change fast with the wavelength. The mean index doesn't rise from 656 nm to 486, where it is 3.26 and 3.18, so it has no Abbe number.", "Sunlight (AM1.5G) offers 34.5 mA/cm² above the band gap of 1.35 eV, of which a film 500 nm thick on a mirror, with no reflection at its front, absorbs 30.4 by direct transitions. With only the radiative loss of a perfect absorber with that gap, a film's efficiency would be 29.5%.", "The remaining notes are on the crystal's structure and ground state.", "The crystal lies 85 meV per atom above another structure of this formula, one built by analogy with a form of Cu₂ZrTe₃, in space group C2/m."]}, "run_times": {"this_property": ["HSE06 single point with band energies (12 atoms, 72 k-points, bands at 3 k-points): 29 s on 16 vCPUs (AMD EPYC).", "r²SCAN+rVV10 single point with independent-particle optics (12 atoms, 144 k-points, 72-point k-mesh for the optics, 124 bands, k·p interpolation between the k-points): 24 s on 16 vCPUs (AMD EPYC).", "r²SCAN+rVV10 single point with independent-particle optics (12 atoms, 144 k-points, 1 k-point for the optics, 28 empty bands): 16 s on 16 vCPUs (AMD EPYC).", "Together these used 18 vCPU-minutes."]}}